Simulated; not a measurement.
{"formula": "NiTa2O6", "space_group": "P4_2/mnm", "property": "the electronic and static permittivities, Born charges and optical vibrations at Γ", "method": {"name": "the dielectric response, starting from the crystal as relaxed in LDA", "program": "our DFT code", "run_in": "LDA", "as_run": ["Our DFT code calculated the response to a field and the vibrations at Γ by perturbation theory in LDA, for the relaxed crystal, in its magnetic order and averaged over that order's domains."], "by_quantity": ["birefringence: LDA, of the electrons alone, at long wavelengths; in size", "refractive index: LDA, of the electrons alone, at long wavelengths"], "in_general": "Perturbation theory gives the electronic permittivity and, except in most magnets, the Born charges. Where it can't take the ground state's functional, another stands in. Harmonic vibrations give the ions' part. Against measurements, r²SCAN's electronic permittivity was typically 5% off (HSE06's 2%), at worst 31% high or 66% low, and the top frequency 3%. Across 120 crystals, r²SCAN's static permittivity was typically 4% off below 20, and 21% above. Our DFT code gives the electrons' response and force constants. A repeat uses VASP. Our own scripts take slopes where runs give only forces or Berry phases, impose symmetry and sum rules, find the modes, and apply Gonze and Lee's formulas.", "caveats": ["In our tests r²SCAN's ε∞ was 7% above measurement in GaAs, but 29% in Cu₂O, whose band edge has d states."]}, "notes": ["Our DFT code calculated the response to a field and the vibrations at Γ by perturbation theory in LDA, for the relaxed crystal, in its magnetic order and averaged over that order's domains."], "caution": "Some of these results are doubtful; see the notes after them.", "values": {"electronic_permittivity": 8.0, "static_permittivity": 30.3, "refractive_index": 2.828, "birefringence": 0.077, "lowest_optical_vibration_at_Γ_in_cm⁻¹": 44, "highest_vibration_at_Γ_without_the_longitudinal_shift_in_cm⁻¹": 871, "highest_vibration_at_Γ_with_the_longitudinal_shift_in_cm⁻¹": 871}, "structure": {"cell": {"a": 4.678, "c": 8.921}, "sites": [["Ni", "2a", 0, 0, 0], ["Ta", "4e", 0, 0, 0.3309], ["O", "4f", 0.3056, 0.3056, 0], ["O", "8j", 0.2981, 0.2981, 0.3296]], "relaxed_in": "LDA", "starting_structure": "a measured one from the Crystallography Open Database"}, "notes_on_the_results": {"notes": ["Electronic permittivity ε∞, with the ions held: 8.14 in the plane of a and b and 7.71 along c, with a mean of 8.00. Well below the gap and above the vibrations, the mean gives a refractive index of 2.828, and the birefringence is 0.077, with the lower index for a field along c. In LDA, whose gaps are usually too narrow, the least direct gap is only 1.02 eV, so the index and the figures that follow from it may be too large. In our tests r²SCAN's ε∞ was 7% above measurement in GaAs, but 29% in Cu₂O, whose band edge has d states.", "Born charges in e, as means over directions: Ni +1.82 (principal values +1.54, +1.78 and +2.14), Ta +7.61 (principal values +6.20, +8.22 and +8.42), O1 −2.71 (principal values −3.99, −2.98 and −1.16), O2 −2.91 (principal values −5.21, −2.32 and −1.19).", "Static permittivity, with the ions free and the cell held: 27.9 in the plane of a and b and 35.1 along c, with a mean of 30.3. Of the 22.3 that the ions add to the mean, 6.43 comes from the vibration at 308 cm⁻¹ (kinetic energy 69% O and 27% Ni), 4.10 from that at 259 cm⁻¹ (62% O and 35% Ni) and 3.43 from that at 199 cm⁻¹ (56% Ni, 24% Ta and 20% O). The polar vibrations' mean frequency, weighted by what each adds and taken over inverse squares, is 268 cm⁻¹.", "Optical vibrations at Γ, without the longitudinal shift, run from 44 to 871 cm⁻¹, and number 51. The lowest one's kinetic energy is 98% Ta, and the highest one's 99% O. With the field that a long polar wave brings, the polar vibrations reach 858 cm⁻¹ at most, so the highest frequency is still the 871 of one that isn't polar."], "on_the_method": {"caveats": ["In LDA, whose gaps are usually too narrow, the least direct gap is only 1.02 eV, so the index and the figures that follow from it may be too large."]}}, "run_times": {"this_calculation": ["Our DFT code, LDA DFPT Γ-point phonons, permittivity and Born charges with their ground state (36 atoms, 72 k-points, 288-point k-mesh for the field's response in a reduced basis, spin-polarised): 55 min on 32 vCPUs (AMD EPYC)."]}}